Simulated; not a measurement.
{"formula": "YCu2S3", "space_group": "C2/m", "property": "relaxed structure and formation energy", "method": {"name": "r²SCAN", "program": "dft", "known_error": "On compounds other than oxides and halides in our tests, it missed measured formation enthalpies by 0.06 eV per atom and volumes by 1.6% on average. Its competing phases and elements may have used any of our builds. Put on one zero, their energies agreed within 0.13 meV per atom in nine of ten, but about one magnetic run in fifty ended in another state."}, "notes": ["A learned potential took the relaxation's first steps, and DFT finished it. No distortion of lower symmetry was looked for, except any that an order of spins or orbitals brings, so the crystal may be unstable against one.", "The hull is built from a list of measured and predicted phases of these elements, in the same method. Most of those were relaxed by a learned potential and then loosely by DFT, which in a few left the potential's cell as it was.", "In our tests the cohesive energies of 22 transition metals missed by 0.4 eV per atom on average, and a compound carries its elements' errors in proportion.", "The states at the Fermi level are averaged over about 0.1 eV.", "A label such as Cu1 counts that element's sites, in the structure's order.", "The formation energy is relative to hcp Y (ferromagnetic in r²SCAN, unlike the real metal; the moments lower that metal by about 40 meV per Y atom), fcc Cu and orthorhombic S₈.", "Our list of phases has no other structure of this formula, so none was compared."], "values": {"formation_energy_eV_per_atom": -1.066, "energy_above_hull_meV_per_atom": 100, "cohesive_energy_eV_per_atom": 4.53, "band_gap_eV": 0.0, "states_at_fermi_level_per_eV_per_atom": 0.53, "unenhanced_sommerfeld_coefficient_mJ_per_K2_per_mol_of_atoms": 1.24, "density_g_per_cm3": 4.54, "volume_Å3_per_atom": 19.03, "magnetic_order": "none", "dimensions_of_bonding": 3, "is_polar": false, "nearest_neighbours_Å": {"Cu–S": 2.26, "Y–S": 2.65}, "neighbours": {"Y": "7 S at 2.65 to 3.01 Å and 1 Cu at 2.91 Å", "Cu1": "4 S (1 at 2.26, 1 at 2.28 and 2 at 2.39 Å), 2 Cu at 2.58 Å and 1 Y at 2.91 Å [CuS₄ tetrahedron, angles 103 to 113°]", "Cu2": "4 S (1 at 2.27, 2 at 2.30 and 1 at 2.32 Å) and 1 Cu at 2.88 Å [CuS₄ tetrahedron, angles 102 to 120°]", "S1": "3 Cu (1 at 2.26 and 2 at 2.30 Å) and 2 Y at 2.88 and 3.01 Å", "S2": "3 Cu (1 at 2.28 and 2 at 2.39 Å) and 3 Y (1 at 2.83 and 2 at 2.94 Å)", "S3": "2 Cu at 2.27 and 2.32 Å (78° apart) and 2 Y at 2.65 Å"}, "shortest_distances_of_other_pairs_Å": {"Y–Y": 3.97}, "lowest_mixture_of_other_formulas": [{"formula": "YCuS2", "space_group": "Pnma", "share_of_atoms": 0.667, "formation_energy_eV_per_atom": -1.603, "structure_is_from": "the Materials Project"}, {"formula": "CuS", "space_group": "R-3m", "share_of_atoms": 0.333, "formation_energy_eV_per_atom": -0.293, "structure_is_from": "our own calculations"}], "energy_above_that_mixture_meV_per_atom": 100}, "structure": {"cell": {"a": 21.013, "b": 3.973, "c": 5.657, "beta": 104.77}, "sites": [["Y", "4i", 0.1432, 0, 0.3891], ["Cu", "4i", 0.213, 0, 0.9049], ["Cu", "4i", 0.4467, 0, 0.2814], ["S", "4i", 0.1033, 0, 0.8636], ["S", "4i", 0.2702, 0, 0.3051], ["S", "4i", 0.4434, 0, 0.6883]], "relaxed_in": "r²SCAN", "before_relaxation": {"source": "a calculated one from the Alexandria database", "space_group": "C2/m", "cell": {"a": 21.038, "b": 4.001, "c": 5.654, "beta": 103.67}, "sites": [["Y", "4i", 0.1425, 0, 0.3943], ["Cu", "4i", 0.2134, 0, 0.906], ["Cu", "4i", 0.4462, 0, 0.2814], ["S", "4i", 0.1032, 0, 0.8643], ["S", "4i", 0.2695, 0, 0.3068], ["S", "4i", 0.4432, 0, 0.6919]]}}, "notes_on_the_results": {"notes": ["Through its 7 S, Y shares a face with 1 Cu, edges with 4 Y and 3 Cu, and corners with 2 Y and 10 Cu. Through its 4 S, Cu1 shares a face with 1 Y, edges with 1 Y and 2 Cu, and corners with 6 Y and 4 Cu (Cu–S–Cu 113°). Through its 4 S, Cu2 shares edges with 2 Y and 1 Cu, and corners with 4 Y and 4 Cu (Cu–S–Cu 113 to 120°).", "The CuS in the mixture lies 8 meV per atom below a measured form, which is in space group P6_3/mmc (COD 9009723).", "No lower state came from starting with parallel or opposed spins."]}, "run_times": {"relaxation_and_ground_state": ["The learned potential PET-MAD, first guess at the structure, which DFT may not use (12 atoms): 14 s on 4 vCPUs (AMD EPYC).", "r²SCAN single point, 5 runs (12 atoms): from 11 s (40 k-points, spin-polarised) to 15 s (196 k-points, light settings) on 4 vCPUs (AMD EPYC), summing to 62 s.", "r²SCAN single point, 9 runs: from 5 s (12 atoms, 150 k-points, spin-polarised, light settings) to 36 s (24 atoms, 98 k-points, spin-polarised, light settings) on 16 vCPUs, summing to 2.2 min.", "r²SCAN relaxation (12 atoms, 189 k-points, 5 steps): 11 s on 16 vCPUs (AMD EPYC).", "r²SCAN single point with band energies (12 atoms, 192 k-points, bands at 264 k-points): 18 s on 16 vCPUs (AMD EPYC).", "Together these used 49 vCPU-minutes."]}}